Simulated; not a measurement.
{"material": "amorphous SiO₂/largely crystalline HfO₂ with an oxide layer of 75% Ca and 25% P", "family": "dipole layers between amorphous silica and largely crystalline hafnia", "design": {"dopant": "P", "codopant": "Ca", "share": 75}, "added_cations_1e14_per_cm2": {"Ca": 5.44, "P": 1.81}, "method": "Learned potentials made this structure. NEP89 quenched the two films, and PET-MAD relaxed them, and then, with every mass set to 25 u, melted the middle of the stack at 5000 K, held it at 3200 K for 4.5 ps, cooled it to 1400 K in 9 ps and then to 100 K, and relaxed it. r²SCAN at 500 eV (PAW, Γ point, dipole correction) then relaxed it for up to 12 steps, towards 0.12 eV/Å. Atoms tagged 0 stayed where the potentials put them, and those tagged 2 moved as one body. The undoped stacks' and crystalline oxides' values were calculated beforehand in the DFT code, with the same PAW files. A threshold shift is the vacuum step of a blank, which is the same stack with a layer of HfO₂, less this stack's. In trials with P alone, no chain of bonds joined the silica to the hafnia in 3 of 16 cells. The shift of such a cell is that of two separate faces with the oxide between them, and not of a bonded gate stack.", "check_against_measurements": "This method missed its check: for six elements, differences between mean shifts were 0.32 V off, where 0.25 was allowed and predicting no change gives 0.44. That supports a large change's direction, and not its size. The other quantities are unchecked. No measured shift was compared for Ca. No measured shift was compared for P.", "limits": "There is no silicon channel, gate metal or fixed charge, and the layer was put at the interface by hand. The potentials have no explicit long-range electrostatics. PET-MAD's energies favour large dipoles more than r²SCAN's do, so it probably exaggerates differences between layers. The slab's free faces can set its gap. The melt's height is fixed by an assumed volume for each oxide, which the added thickness mostly repeats.", "note": "This is one small glass. Its step scatters from glass to glass by 0.6 to 1.2 V, depending on the layer, so only the mean of many is a prediction. A state's shares are as the DFT code divides it among the atoms, and another division would give other shares.", "zero_of_the_shifts": "The blank only adds HfO₂ to HfO₂, which should shift nothing, yet its vacuum step lies 0.26 ± 0.05 V from that of the stack with no layer, for an unknown cause. So the zero of these shifts is unsure by about that much, and those from the blank were mostly more negative than the measured ones.", "threshold_shift_of_all_cells_V": {"mean": -0.69, "standard_error": 0.088, "cells": 128, "mean_from_the_stack_with_no_layer": -0.425}, "r2SCAN": {"vacuum_step_hafnia_less_silica_eV": 0.131, "slab_gap_eV": 3.454, "highest_filled_state_shares": {"O": 0.94, "Si": 0.0, "Hf": 0.06, "Ca": 0.0, "P": 0.0}, "lowest_empty_state_shares": {"O": 0.67, "Si": 0.19, "Hf": 0.01, "Ca": 0.13, "P": 0.0}, "threshold_shift_V": -2.055, "largest_force_left_eV_per_angstrom": 0.081, "dopants": {"Ca": {"effective_coordination_number": 4.52, "oxygen_bond_angstrom": 2.305, "share_of_its_oxygens_on_Si": 0.39, "share_of_its_oxygens_on_Hf": 0.61}, "P": {"effective_coordination_number": 3.97, "oxygen_bond_angstrom": 1.545, "share_of_its_oxygens_on_Si": 0.12, "share_of_its_oxygens_on_Hf": 0.62}}, "Si_O_Si_bridges": 44, "oxygens_on_one_Si": 8, "O_O_bonds": 0}, "structure_from_the_learned_potentials": {"cell_angstrom": [10.5, 10.5, 29.0], "elements": "O O O O O Si O Si O O O O Si O Si O Si O Si O O O O Si O Si Si Si O Si O O O Si O Si Si O Si Si O O Si O O Si O Si O O O O O O O Si Si O O O O Si O O O O O O Si O O Si O O O O Hf O Hf Hf Hf Hf O O O O O O O Hf O O O O O O Hf O Hf Hf O O O O O O Hf O O O O Hf O Hf O O O Hf O Hf O O O O Hf O O O O O Hf Hf Hf O O Hf Hf O O Hf O Hf Hf Hf O O Ca O O Ca Ca Ca O O O O Ca P Ca O O P O", "tags": "1110100010101001100111111110100100011111110100100011001110100000010000101121112222212122212111212212111121221121212122222211221222121111121121121111111111111111111", "positions_angstrom": [[4.333, 1.977, 9.965], [2.585, 7.607, 9.746], [5.558, 3.526, 11.663], [7.817, 4.798, 7.954], [10.091, 4.154, 12.108], [1.522, 1.25, 6.203], [5.402, 3.393, 7.697], [4.64, 0.647, 6.334], [5.014, 9.55, 13.237], [2.52, 8.545, 5.383], [4.114, 4.511, 9.743], [1.077, 5.396, 6.683], [4.369, 0.454, 9.412], [9.558, 6.74, 7.915], [8.636, 4.002, 6.797], [9.43, 0.863, 8.958], [2.598, 7.078, 11.305], [3.071, 0.876, 6.089], [10.462, 2.067, 8.556], [2.796, 8.562, 12.072], [0.217, 9.462, 15.51], [7.721, 6.937, 9.682], [3.154, 0.638, 12.438], [10.162, 5.642, 11.388], [8.965, 1.687, 11.337], [2.599, 3.581, 15.434], [3.89, 9.751, 12.045], [1.106, 8.886, 6.1], [9.114, 6.833, 11.84], [4.436, 5.568, 5.702], [0.708, 10.421, 5.64], [0.43, 2.742, 9.962], [4.964, 9.688, 5.7], [10.241, 6.297, 6.495], [1.336, 2.779, 5.597], [6.177, 8.403, 13.306], [4.196, 3.33, 10.865], [6.996, 0.768, 9.95], [2.389, 2.015, 12.728], [8.507, 0.428, 10.24], [3.687, 6.106, 11.862], [9.561, 5.09, 9.941], [2.011, 4.146, 6.23], [8.785, 9.344, 10.654], [1.316, 8.785, 7.727], [4.153, 4.334, 8.181], [0.807, 1.877, 12.5], [5.995, 3.208, 6.172], [0.04, 7.7, 5.717], [4.352, 5.691, 7.322], [1.097, 6.347, 11.433], [3.262, 4.969, 15.029], [7.597, 3.036, 6.066], [9.241, 5.176, 5.828], [2.895, 10.296, 9.137], [10.305, 2.637, 11.484], [8.132, 7.864, 10.989], [9.753, 3.099, 7.538], [6.794, 8.133, 11.838], [5.626, 4.54, 5.307], [3.855, 8.33, 7.622], [4.02, 8.399, 5.992], [4.667, 7.1, 5.256], [5.421, 1.825, 5.568], [1.115, 1.322, 7.748], [4.756, 9.971, 10.677], [2.792, 3.655, 7.583], [5.012, 0.698, 7.918], [2.661, 8.774, 8.644], [3.067, 4.83, 5.188], [2.879, 3.234, 11.773], [8.626, 5.834, 8.883], [6.042, 1.994, 16.26], [5.752, 5.45, 20.171], [2.234, 1.963, 23.811], [5.489, 2.958, 19.445], [3.947, 9.482, 19.584], [7.662, 2.568, 18.203], [7.483, 8.361, 23.384], [2.232, 5.775, 22.289], [0.483, 8.362, 23.387], [0.483, 3.111, 23.386], [7.484, 6.888, 21.996], [9.256, 10.247, 20.058], [0.482, 9.613, 21.802], [2.265, 8.26, 20.028], [0.484, 1.64, 21.996], [5.734, 7.216, 23.81], [0.484, 4.362, 21.804], [5.645, 6.784, 18.598], [9.231, 9.655, 23.758], [5.586, 8.286, 19.953], [2.218, 5.553, 20.245], [1.618, 7.62, 16.642], [9.232, 1.963, 23.81], [9.293, 2.998, 20.094], [3.984, 8.361, 23.387], [7.482, 1.638, 21.996], [6.006, 1.324, 18.276], [5.732, 5.774, 22.288], [6.852, 4.768, 14.958], [7.683, 7.563, 18.818], [9.109, 5.482, 19.997], [3.862, 5.523, 18.23], [2.233, 7.214, 23.812], [3.877, 7.992, 18.143], [5.732, 0.525, 22.286], [9.233, 7.214, 23.812], [7.245, 5.105, 17.886], [2.224, 0.265, 20.127], [3.981, 4.361, 21.805], [0.609, 9.473, 19.717], [7.482, 9.612, 21.8], [2.122, 6.822, 18.635], [3.981, 9.611, 21.803], [0.29, 2.758, 17.721], [2.23, 9.656, 23.76], [2.232, 0.526, 22.287], [0.483, 6.889, 21.997], [9.233, 0.526, 22.285], [5.733, 1.965, 23.811], [5.732, 4.406, 23.762], [0.011, 7.791, 18.836], [0.634, 5.4, 18.223], [7.483, 3.11, 23.387], [3.983, 1.639, 21.997], [9.186, 2.38, 15.76], [3.982, 6.887, 22.0], [7.481, 4.362, 21.803], [2.23, 4.406, 23.763], [7.565, 3.967, 19.696], [9.233, 5.775, 22.288], [7.417, 9.341, 19.689], [0.917, 3.641, 15.446], [5.82, 0.274, 20.117], [7.145, 6.704, 15.35], [3.914, 4.191, 19.732], [9.232, 4.404, 23.76], [2.252, 3.075, 19.68], [7.437, 3.465, 16.405], [5.733, 9.656, 23.76], [0.434, 4.01, 19.711], [9.258, 6.374, 18.082], [3.983, 3.11, 23.388], [5.538, 7.042, 13.92], [1.28, 9.918, 17.707], [6.857, 2.876, 9.937], [3.167, 2.731, 16.649], [7.329, 8.682, 14.41], [3.709, 7.216, 15.691], [4.855, 4.971, 13.334], [2.179, 1.496, 18.175], [9.367, 4.572, 16.616], [2.758, 9.558, 15.64], [8.758, 7.286, 16.326], [4.211, 0.367, 17.99], [4.146, 0.874, 15.603], [10.245, 3.31, 16.413], [8.603, 9.605, 16.1], [5.787, 7.145, 16.598], [2.856, 2.425, 14.218], [1.439, 9.146, 16.327], [7.262, 10.253, 17.907]]}, "structure_after_r2SCAN": {"cell_angstrom": [10.5, 10.5, 29.0], "elements": "O O O O O Si O Si O O O O Si O Si O Si O Si O O O O Si O Si Si Si O Si O O O Si O Si Si O Si Si O O Si O O Si O Si O O O O O O O Si Si O O O O Si O O O O O O Si O O Si O O O O Hf O Hf Hf Hf Hf O O O O O O O Hf O O O O O O Hf O Hf Hf O O O O O O Hf O O O O Hf O Hf O O O Hf O Hf O O O O Hf O O O O O Hf Hf Hf O O Hf Hf O O Hf O Hf Hf Hf O O Ca O O Ca Ca Ca O O O O Ca P Ca O O P O", "tags": "1110100010101001100111111110100100011111110100100011001110100000010000101121112222212122212111212212111121221121212122222211221222121111121121121111111111111111111", "positions_angstrom": [[4.334, 1.982, 9.987], [2.595, 7.609, 9.743], [5.508, 3.545, 11.716], [7.817, 4.798, 7.954], [10.109, 4.146, 12.092], [1.522, 1.25, 6.203], [5.402, 3.393, 7.697], [4.64, 0.647, 6.334], [5.026, 9.52, 13.242], [2.52, 8.545, 5.383], [4.092, 4.498, 9.744], [1.077, 5.396, 6.683], [4.374, 0.463, 9.421], [9.558, 6.74, 7.915], [8.636, 4.002, 6.797], [9.441, 0.852, 8.957], [2.619, 7.075, 11.305], [3.071, 0.876, 6.089], [10.462, 2.067, 8.556], [2.808, 8.557, 12.061], [0.18, 9.396, 15.667], [7.721, 6.926, 9.7], [3.156, 0.625, 12.458], [10.187, 5.638, 11.378], [8.94, 1.711, 11.303], [2.498, 3.526, 15.508], [3.905, 9.742, 12.063], [1.106, 8.886, 6.1], [9.141, 6.825, 11.831], [4.436, 5.568, 5.702], [0.708, 10.421, 5.64], [0.44, 2.732, 9.958], [4.964, 9.688, 5.7], [10.241, 6.297, 6.495], [1.336, 2.779, 5.597], [6.169, 8.359, 13.392], [4.161, 3.337, 10.891], [6.991, 0.782, 9.922], [2.361, 1.984, 12.76], [8.496, 0.421, 10.223], [3.7, 6.09, 11.86], [9.579, 5.095, 9.928], [2.011, 4.146, 6.23], [8.742, 9.34, 10.662], [1.316, 8.785, 7.727], [4.153, 4.334, 8.181], [0.782, 1.822, 12.48], [5.995, 3.208, 6.172], [0.04, 7.7, 5.717], [4.352, 5.691, 7.322], [1.121, 6.338, 11.419], [3.196, 4.904, 15.113], [7.597, 3.036, 6.066], [9.241, 5.176, 5.828], [2.9, 10.299, 9.13], [10.306, 2.628, 11.476], [8.123, 7.846, 11.022], [9.753, 3.099, 7.538], [6.817, 8.071, 11.928], [5.626, 4.54, 5.307], [3.855, 8.33, 7.622], [4.02, 8.399, 5.992], [4.667, 7.1, 5.256], [5.421, 1.825, 5.568], [1.115, 1.322, 7.748], [4.758, 9.977, 10.682], [2.792, 3.655, 7.583], [5.012, 0.698, 7.918], [2.661, 8.774, 8.644], [3.067, 4.83, 5.188], [2.842, 3.204, 11.793], [8.626, 5.834, 8.883], [5.965, 1.948, 16.43], [5.697, 5.359, 20.342], [2.184, 1.833, 23.988], [5.435, 2.868, 19.612], [3.893, 9.395, 19.747], [7.606, 2.492, 18.351], [7.434, 8.231, 23.562], [2.182, 5.644, 22.466], [0.433, 8.232, 23.564], [0.434, 2.98, 23.564], [7.434, 6.758, 22.174], [9.203, 10.159, 20.246], [0.433, 9.482, 21.979], [2.215, 8.172, 20.202], [0.434, 1.509, 22.174], [5.685, 7.086, 23.988], [0.434, 4.232, 21.981], [5.61, 6.696, 18.772], [9.181, 9.525, 23.935], [5.535, 8.198, 20.11], [2.175, 5.457, 20.413], [1.555, 7.541, 16.807], [9.182, 1.833, 23.987], [9.253, 2.904, 20.222], [3.934, 8.231, 23.565], [7.432, 1.508, 22.173], [5.968, 1.236, 18.45], [5.683, 5.644, 22.466], [6.787, 4.74, 15.108], [7.64, 7.47, 19.011], [9.064, 5.383, 20.156], [3.821, 5.44, 18.388], [2.183, 7.084, 23.99], [3.82, 7.914, 18.301], [5.682, 0.395, 22.463], [9.183, 7.084, 23.989], [7.165, 5.027, 18.067], [2.172, 0.175, 20.285], [3.931, 4.23, 21.982], [0.555, 9.39, 19.9], [7.433, 9.482, 21.978], [2.072, 6.736, 18.823], [3.931, 9.481, 21.98], [0.243, 2.687, 17.813], [2.181, 9.526, 23.938], [2.183, 0.396, 22.464], [0.434, 6.759, 22.175], [9.183, 0.396, 22.462], [5.683, 1.835, 23.988], [5.683, 4.276, 23.94], [-0.039, 7.717, 19.004], [0.589, 5.323, 18.393], [7.433, 2.98, 23.564], [3.934, 1.508, 22.175], [9.105, 2.37, 15.869], [3.933, 6.757, 22.178], [7.431, 4.231, 21.981], [2.18, 4.275, 23.941], [7.518, 3.878, 19.871], [9.184, 5.645, 22.465], [7.366, 9.254, 19.866], [0.822, 3.634, 15.542], [5.777, 0.18, 20.278], [7.089, 6.678, 15.492], [3.868, 4.107, 19.907], [9.183, 4.274, 23.937], [2.209, 2.993, 19.808], [7.351, 3.419, 16.575], [5.684, 9.526, 23.937], [0.389, 3.927, 19.88], [9.207, 6.305, 18.254], [3.933, 2.98, 23.565], [5.499, 7.018, 14.016], [1.235, 9.829, 17.872], [6.892, 2.884, 10.108], [3.042, 2.64, 16.708], [7.294, 8.651, 14.517], [3.653, 7.128, 15.932], [4.793, 4.964, 13.443], [2.118, 1.417, 18.322], [9.3, 4.533, 16.794], [2.716, 9.468, 15.808], [8.676, 7.245, 16.498], [4.162, 0.303, 18.14], [4.082, 0.821, 15.793], [10.171, 3.277, 16.541], [8.564, 9.567, 16.263], [5.747, 7.09, 16.756], [2.765, 2.4, 14.259], [1.391, 9.066, 16.494], [7.223, 10.164, 18.074]]}, "run_times": ["melt and quench of 2 cells with the learned potential PET-MAD, 64 runs (163 atoms): 2,156 to 5,299 s each on 4 vCPUs (AMD EPYC, Intel Xeon).", "r²SCAN relaxation, 128 runs (163 atoms): 114 to 1,486 s each on 16 vCPUs (AMD EPYC, Intel Xeon).", "HSE06 single point, 4 runs (163 atoms): 415 to 686 s each on 16 vCPUs (AMD EPYC, Intel Xeon)."]}